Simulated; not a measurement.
{"formula": "Ba2P2TeO9", "space_group": "P-1", "property": "point defect", "of": {"defect": "F on O's site", "site": ["O", "2i", 0.0366, 0.7083, 0.3494]}, "method": {"name": "HSE06 supercell at one k-point, with the atoms held where r²SCAN left them after a search in PBEsol, and corrected for its size", "program": "VASP 6.6.1, with our DFT code for the band gap and the permittivities, and pydefect 0.10.1 for the correction"}, "notes": ["Only the nearest neighbours are listed, so longer bonds may be left out.", "The remaining notes are on the crystal's structure and ground state.", "The gap in r²SCAN is typically 20 to 30% too narrow, by our tests."], "caution": "Some of these results are doubtful; see the notes after them.", "structure": {"cell": {"a": 6.955, "b": 7.407, "c": 8.934, "alpha": 76.84, "beta": 80.1, "gamma": 75.66}, "sites": [["Ba", "2i", 0.1027, 0.3834, 0.2434], ["Ba", "2i", 0.3673, 0.8052, 0.4173], ["P", "2i", 0.1381, 0.1213, 0.6463], ["P", "2i", 0.3775, 0.5193, 0.8172], ["Te", "2i", 0.3525, 0.8883, 0.9555], ["O", "2i", 0.0366, 0.7083, 0.3494], ["O", "2i", 0.0687, 0.9352, 0.6745], ["O", "2i", 0.199, 0.5261, 0.94], ["O", "2i", 0.2767, 0.1104, 0.7763], ["O", "2i", 0.2799, 0.149, 0.4942], ["O", "2i", 0.3302, 0.5211, 0.6568], ["O", "2i", 0.3792, 0.0726, 0.0998], ["O", "2i", 0.4476, 0.6544, 0.1439], ["O", "2i", 0.4688, 0.6999, 0.8051]], "relaxed_in": "r²SCAN", "starting_structure": "a calculated one from the Materials Project"}, "values": {"host_band_gap_eV": 5.16, "stable_charges": null, "transition_levels": [{"charges": "+1/-1", "above_valence_band_eV": null, "below_conduction_band_eV": null}]}, "ground_state": {"method": "r²SCAN", "program": "our DFT code", "energy_above_hull_meV_per_atom": 0, "magnetic_order": "none"}, "notes_on_the_results": {"notes": ["Charges from +1 to −1 were calculated, in a supercell of 84 atoms whose images lie 10.3 Å apart. There, at one mean-value k-point, away from Γ, VASP relaxed twelve defect structures with PBEsol, and then, with r²SCAN, the best at each charge that the defect held. A relaxation stops, often at its first step in the second functional, once it is predicted to gain under 4 meV more in the first or 8 meV in the second, and that gain is counted. One that runs out of steps may have up to 50 meV left. The size correction (after Kumagai and Oba) uses a static permittivity of 8.0 to 15.3 by axis. Of three sites it is on the one that is lowest at a charge of +1, by 0.23 and 0.58 eV in PBEsol. Its other charges were started only there, and on another site its levels may differ. Of the nine sites that O has, only three were calculated.", "VASP then ran HSE06 on three of the defect's structures and on the perfect cell, with the atoms held. Those are the states that were stable in r²SCAN or might become so, and the hybrid hasn't tested any other charge. The valence-band top is the perfect cell's highest level, moved by r²SCAN's step from its k-point to the true top, and the gap of 5.2 eV is HSE06's by our DFT code. These values leave out spin–orbit coupling, which narrows the ground state's gap by 0.03 eV.", "The study in r²SCAN has these doubts. At a charge of −1, but for the move of the conduction-band bottom to HSE06's, electrons are bound hardly more deeply than in the perfect crystal, if at all, and may lie on the host. So that charge isn't counted. Whether a charge more negative than +1 is stable isn't known, since that turns on an energy that this method can't give. The hybrid ran only on its structures, so a level beside a charge of −1 isn't settled here either.", "As the Fermi level rises through the gap, the defect's charge seems to go from +1 to −1. (+1/−1) isn't settled, and came out 3.51 eV above the valence-band top and 1.65 eV below the conduction-band bottom. It takes more than one electron at once (negative U), and there the charge 0 lies 0.53 eV higher.", "Counting from the valence-band top, the study from r²SCAN's energies, in the same gap, has (+1/−1) at 3.45 eV. Not all of that study's levels are settled.", "At a charge of +1, it has 1 P at 1.62 Å, where O had 1 P at 1.52 Å. At a charge of −1, it has 1 P at 1.62 Å, where O had 1 P at 1.52 Å, and 2 O atoms have moved 0.8 Å off their sites.", "HSE06 often makes so wide a gap too narrow, by a few tenths of an eV or, in the widest, by over 2 eV, so levels may lie further from one edge or both than is given, and one just inside the true gap may be missed."], "on_the_method": {"known_error": "Twenty donors' levels were 0.13 eV from measured ones on average, but the eight deeper than 0.1 eV were 0.3 off and the worst 1.2."}}, "run_times": {"this_property": ["Our DFT code, r²SCAN single point (28 atoms, 24 k-points): 24 s on 4 vCPUs (AMD EPYC).", "Our DFT code, HSE06 single point with band energies (28 atoms, 18 k-points, bands at 3 k-points): 4.6 min on 16 vCPUs (AMD EPYC).", "Our DFT code, r²SCAN single point with band energies (28 atoms, 48 k-points, bands at 4 k-points): 13 s on 16 vCPUs (AMD EPYC).", "Our DFT code, r²SCAN DFPT Γ-point phonons, permittivity and Born charges with their ground state (28 atoms, 24 k-points, further k-points of its own for the field's response): 83 s on 16 vCPUs (AMD EPYC).", "pydefect, finite-size charge corrections, 13 runs: 2 to 3 s each on 4 vCPUs (AMD EPYC), summing to 31 s.", "Its runs, timed or not, include those on the perfect crystal, and the semilocal search for the defect's structures."]}}